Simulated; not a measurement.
{"formula": "W3MoTe4Se4", "space_group": "P-6m2", "property": "band gap", "method": {"name": "HSE06, without phonons or spin–orbit coupling, but for the values that name the coupling", "program": "dft", "known_error": "In our tests on 27 semiconductors to which it gave under 1 eV, HSE06 missed the measured gap by 0.2 eV on average."}, "notes": ["The change that spin–orbit coupling makes to the gap is from HSE06 made self-consistent with it.", "The gap with the coupling is the one to compare with measurement.", "In our tests on 16 gaps under 4 eV, HSE06 with the coupling was 0.2 eV narrower than measured on average, and it can be 1 eV narrower in an ionic crystal.", "The remaining notes are on the crystal's structure and ground state.", "The ground state's two gaps alone don't show whether spin–orbit coupling has inverted the bands."], "caution": "Some of these results are doubtful; see the notes after them.", "structure": {"cell": {"a": 3.416, "c": 27.348}, "sites": [["W", "1a", 0, 0, 0], ["W", "2h", "1/3", "2/3", 0.2505], ["Mo", "1b", 0, 0, 0.5], ["Te", "2g", 0, 0, 0.1829], ["Te", "2g", 0, 0, 0.3181], ["Se", "2h", "1/3", "2/3", 0.0595], ["Se", "2h", "1/3", "2/3", 0.4407]], "relaxed_in": "r²SCAN+rVV10", "starting_structure": "a calculated one from the Alexandria database"}, "values": {"band_gap_eV": 0.64, "gap_type": "direct", "valence_top_at": "K", "conduction_bottom_at": "K", "least_direct_gap_eV": 0.64, "band_gap_with_spin_orbit_eV": 0.31, "least_direct_gap_with_spin_orbit_eV": 0.31}, "ground_state": {"method": "r²SCAN+rVV10", "program": "dft", "energy_above_hull_meV_per_atom": 60, "band_gap_eV": 0.4, "band_gap_with_spin_orbit_eV": 0.17, "magnetic_order": "none"}, "notes_on_the_results": {"notes": ["In so narrow a gap the coupling may have inverted the bands, which this calculation doesn't check.", "The remaining notes are on the crystal's structure and ground state.", "The crystal's relaxation began in space group P3m1 with 12 atoms in the primitive cell, and ended within 0.03 Å of the higher symmetry of space group P-6m2."]}, "run_times": {"this_property": ["HSE06 single point with band energies, 2 runs (12 atoms): 40 s (49 k-points, bands at 6 k-points) and 50 s (64 k-points, bands at 5 k-points) on 16 vCPUs (AMD EPYC).", "HSE06 single point, 2 runs (12 atoms): 28 s (49 k-points) and 31 s (64 k-points) on 16 vCPUs (AMD EPYC).", "HSE06+SOC single point with band energies, 2 runs (12 atoms, 49 k-points): 2.2 min (bands at 1 k-point) and 4.8 min (bands at 3 k-points) on 32 vCPUs (AMD EPYC).", "Together these used 4.4 vCPU-hours."]}}